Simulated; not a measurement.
{"formula": "V3O2F6", "space_group": "P-1", "property": "Bader charges", "method": {"name": "r²SCAN+U (U = 1 eV on V), with Bader's analysis of the density", "program": "our DFT code", "known_error": "In our tests on over 100 crystals, our DFT code's and VASP's mean charges of an element differed by 0.01 e in the median, and by about 0.3 e at most, in perchlorates, where our DFT code's match a calculation with all the electrons."}, "notes": ["Sites are numbered by element in the order of the structure's list, and are given only where an element's atoms differ by 0.05 e or more.", "A Bader charge is not an oxidation state: in a salt it's usually smaller, and in an alloy it also counts how the atoms share the space.", "Our own script averages the atoms' charges, and gives any maximum of the density on a bond between two like atoms of a non-metal or metalloid to those atoms.", "The remaining notes are on the crystal's structure and ground state.", "In our tests on five chlorides and bromides, the gap in r²SCAN with a U was up to 1.5 eV too narrow. We have tested no fluoride, whose gap may be several eV too narrow.", "r²SCAN+U can choose the wrong magnetic order, or give one to a crystal that really has none."], "values": {"mean_charges_e": {"V": 2.15, "O": -1.06, "F": -0.72}, "charges_of_unlike_sites_e": {"V1": 2.11, "V2": 2.1, "V3": 2.24, "O1": -1.19, "O2": -0.93, "F1": -0.69, "F2": -0.73, "F3": -0.73, "F4": -0.77, "F5": -0.73, "F6": -0.69}, "mean_basin_volumes_Å3": {"V": 7.7, "O": 13.8, "F": 13.3}}, "structure": {"cell": {"a": 5.065, "b": 7.076, "c": 7.453, "alpha": 101.43, "beta": 91.79, "gamma": 90.63}, "sites": [["V", "2i", 0.2076, 0.3426, 0.18], ["V", "2i", 0.242, 0.3246, 0.687], ["V", "2i", 0.2751, 0.8338, 0.6761], ["O", "2i", 0.1077, 0.5753, 0.6996], ["O", "2i", 0.3529, 0.063, 0.673], ["F", "2i", 0.041, 0.093, 0.1891], ["F", "2i", 0.0881, 0.7857, 0.4402], ["F", "2i", 0.0909, 0.3232, 0.9272], ["F", "2i", 0.4049, 0.3143, 0.4325], ["F", "2i", 0.4231, 0.5706, 0.1912], ["F", "2i", 0.4807, 0.8115, 0.8922]], "relaxed_in": "r²SCAN+U (U = 1 eV on V)", "starting_structure": "a calculated one from the Alexandria database"}, "ground_state": {"method": "r²SCAN+U", "program": "our DFT code", "energy_above_hull_meV_per_atom": 65, "magnetic_order": "antiferromagnetic"}, "notes_on_the_results": {"notes": ["The remaining notes are on the crystal's structure and ground state.", "Another structure of this formula, one from Alexandria in space group P-1 too but with its atoms arranged differently, lies 40 meV per atom below the crystal."]}, "run_times": {"this_property": ["Our DFT code, r²SCAN+U single point with Bader charges (44 atoms, 80 k-points, spin-polarised): 2.3 min on 16 vCPUs (AMD EPYC)."]}}